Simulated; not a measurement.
{"formula": "DyErSe2Br2", "space_group": "Pmm2", "property": "band gap", "method": {"name": "HSE06, without phonons or spin–orbit coupling", "program": "our DFT code", "known_error": "In our tests on six semiconductors with 4f electrons in the core, HSE06's gap was narrower than the measured one, mostly an edge of absorption, by 0.35 eV on average and by up to 0.6."}, "notes": ["Real 4f levels can lie within the gap, and absorb light below it.", "The remaining notes are on the crystal's structure and ground state.", "Dy and Er are calculated as trivalent, with their 4f electrons held in the core, so those moments and levels are left out. Their PAW files are pslibrary's, regenerated with an added f projector that was set by agreement with VASP."], "structure": {"cell": {"a": 4.07, "b": 5.59, "c": 7.925}, "sites": [["Dy", "1a", 0, 0, 0], ["Er", "1d", 0.5, 0.5, 0.2877], ["Se", "1b", 0, 0.5, 0.0394], ["Se", "1c", 0.5, 0, 0.2523], ["Br", "1b", 0, 0.5, 0.5264], ["Br", "1c", 0.5, 0, 0.7576]], "relaxed_in": "r²SCAN+rVV10", "starting_structure": "a calculated one from the Open Quantum Materials Database"}, "values": {"band_gap_eV": 3.16, "gap_type": "direct", "valence_top_at": "Γ", "conduction_bottom_at": "Γ", "least_direct_gap_eV": 3.16}, "ground_state": {"method": "r²SCAN+rVV10", "program": "our DFT code", "energy_above_hull_meV_per_atom": 1, "band_gap_eV": 2.66, "magnetic_order_without_4f_moments": "none"}, "run_times": {"this_property": ["Our DFT code, HSE06 single point (6 atoms, 64 k-points): 47 s on 16 vCPUs (Intel Xeon)."]}}